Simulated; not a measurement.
{"step": "Si• + H₂ → Si–H + H", "site": "a dangling bond on Si, backed by three Si", "place": "0.6 Å into the Si from interface 1, the upper (001) face of Si under HfO₂", "stack": "HfO₂ on Si(001)", "series": ["a molecule that passivates one dangling bond and frees an H atom (at H111, a dangling bond on Si, backed by three Si) in a stack of HfO₂ on Si(001), by the molecule", "the step X• + H₂ → X–H + H (X is the site's own atom), at the dangling bonds in a stack of HfO₂ on Si(001)"], "model": "The clean cell has 237 atoms and is 10.9 × 10.9 Å in the plane. It repeats 17 Å of Si and 14 Å of amorphous HfO₂, with no vacuum. The cell is a periodic stack of 17 Å of Si(001), at its own r²SCAN lattice in the plane, and 14 Å of amorphous HfO₂, of about 10.0 g/cm³. The channel's two faces have 24 Si–O and 4 Si–H bonds, and 2 Si–Si between their own atoms. The film has just enough oxygen to close every shell. The learned potentials NEP89 and PET-MAD melted the film and cooled it over about 160 ps, with restraints that kept the faces' chosen bonds, the layers and a small dipole, and kept it from crystallising. It was chosen from several such quenches for a clean gap and a weak field in the channel, in r²SCAN. r²SCAN made and undid 24 defects in it, to let it settle, and relaxed its atoms and its period. A real interface has many local structures, and this is only one model.", "method": "Plane-wave PAW DFT in our DFT code, with waves that fade out about a cutoff of 510 eV and end at 561, the one k-point (¼, ¼, ¼) and 0.01 eV of Gaussian smearing. A model of springs sketched routes for this step, with its possible partners and the sides from which they meet. A learned potential followed those, and proposed 2 routes. The meta-GGA r²SCAN took a single point at each one's top, and relaxed the ends of each, with all atoms free in a fixed lattice. It ran a climbing-image nudged elastic band of five inner images on 2 of them, and the one with about the lowest top is given, with a preference for the named bonds and for low ends. The screened hybrid HSE06 then relaxed that route's ends and band again. The values in the double range-separated hybrid HISS and the long-range corrected hybrid LC-ωPBE are single points on HSE06's structures. The values in r²SCAN+rVV10 and the GGA RPBE are single points on r²SCAN's structures. The periodic images of each stage's fitted dipole are removed by this study's own model of layered dielectrics. Every functional's start, top and end were solved with a search for lower electronic states. This is one step at one site of one model, and another mechanism can be lower. The energies have no vibrations, tunnelling or temperature.", "known_errors": "Against 10 measured activation energies of H₂'s reaction with dangling bonds and of the H's loss, with zero-point terms, HSE06 was 0.35 eV off on average (16% of their size). That missed our marks, but beat predicting no change between like cases. The others' mean misses were: HISS 0.36 eV (17%), r²SCAN 0.39 eV (18%). At the Si and Ge of a channel, its barriers counted from H₂ in the gas were on average 0.33 eV too low (21%), and its energies to free an H atom 0.48 eV too high (18%). Some of the measured barriers count from H₂ dissolved in the oxide, which could move that first error by 0.1 eV (6%) either way. Those are all in Si, SiGe, SiC or SiO₂, and no other material's, passivant's or step's energy was checked. In 162 cases drawn at random, a wider search from another seed found a top over 0.1 eV lower in r²SCAN for 11, by up to 1.05 eV (65% of its barrier). In 124 cases, VASP's r²SCAN barrier on the same structures differed by 0.01 eV on average (0.9%). A site alone was relaxed once from the clean stack's structure, with no search for lower forms. ", "notes": ["In HSE06 and r²SCAN the H that is given off ends bonded to Si99 and Si100, and not as a free atom."], "conventions": "The reaction energy is the end's less the start's. Each is this route's own local minimum, with the reactants or the products side by side, and their lowest form can lie well under it. Atoms keep their numbers in the clean stack, but for added ones and the site's own H, which follow those, and z runs across the layers. Each near atom is given in one periodic image, so a bond may cross the cell's edge. An IAO charge is an atom's charge in our DFT code's intrinsic atomic orbitals.", "bonds_in_HSE06": {"broken": ["H238–H239"], "formed": ["Si99–H239", "Si100–H238", "Si100–H239"]}, "barrier_eV": {"HSE06": 1.02, "HISS": 1.1, "LC-ωPBE": 1.08, "r²SCAN": 1.03, "r²SCAN+rVV10": 1.03, "RPBE": 1.02}, "reverse_barrier_eV": {"HSE06": 0.75, "HISS": 0.76, "LC-ωPBE": 0.72, "r²SCAN": 0.74, "r²SCAN+rVV10": 0.71, "RPBE": 0.75}, "reaction_energy_eV": {"HSE06": 0.27, "HISS": 0.34, "LC-ωPBE": 0.36, "r²SCAN": 0.3, "r²SCAN+rVV10": 0.32, "RPBE": 0.26}, "eV over the neutral dangling bond alone and H₂ in the gas": {"start": {"HSE06": 0.36, "HISS": 0.31, "LC-ωPBE": 0.35, "r²SCAN": 0.29, "r²SCAN+rVV10": 0.19, "RPBE": 0.63}, "top": {"HSE06": 1.38, "HISS": 1.41, "LC-ωPBE": 1.42, "r²SCAN": 1.32, "r²SCAN+rVV10": 1.21, "RPBE": 1.65}, "end": {"HSE06": 0.63, "HISS": 0.65, "LC-ωPBE": 0.7, "r²SCAN": 0.59, "r²SCAN+rVV10": 0.5, "RPBE": 0.9}}, "eV over the neutral passivated site alone and a free H atom": {"start": {"HSE06": -0.89, "HISS": -0.85, "LC-ωPBE": -0.76, "r²SCAN": -1.08, "r²SCAN+rVV10": -1.16, "RPBE": -0.87}, "top": {"HSE06": 0.14, "HISS": 0.25, "LC-ωPBE": 0.32, "r²SCAN": -0.05, "r²SCAN+rVV10": -0.13, "RPBE": 0.14}, "end": {"HSE06": -0.61, "HISS": -0.51, "LC-ωPBE": -0.4, "r²SCAN": -0.79, "r²SCAN+rVV10": -0.84, "RPBE": -0.61}}, "reaction_energy_between_the_separated_parts_eV": {"HSE06": 1.24, "HISS": 1.16, "LC-ωPBE": 1.1, "r²SCAN": 1.37, "r²SCAN+rVV10": 1.35, "RPBE": 1.51}, "agreement_of_the_functionals": {"spread_of_the_barrier": "0.08 eV, or 8% of HSE06's barrier", "all_give_the_reaction_energy_one_sign": true}, "paths": {"HSE06": {"distance_along_it_angstrom": [0.0, 0.85, 1.5, 2.11, 2.88, 3.53, 4.74], "uncorrected_energy_eV": [0.0, 0.0, 0.02, 0.07, 0.35, 1.02, 0.27], "lengths_angstrom": {"Si99–H239": [3.32, 3.23, 3.16, 3.07, 2.98, 2.72, 1.73], "Si100–H238": [2.54, 2.4, 2.36, 2.27, 2.03, 1.55, 1.48], "Si100–H239": [3.18, 3.09, 3.02, 2.87, 2.42, 1.9, 1.76], "H238–H239": [0.75, 0.75, 0.75, 0.75, 0.76, 1.17, 2.22]}}, "r²SCAN": {"distance_along_it_angstrom": [0.0, 0.7, 1.41, 2.13, 2.82, 3.53, 4.73], "uncorrected_energy_eV": [0.0, 0.01, 0.02, 0.08, 0.31, 1.03, 0.3], "lengths_angstrom": {"Si99–H239": [3.32, 3.26, 3.21, 3.08, 2.98, 2.71, 1.74], "Si100–H238": [2.53, 2.43, 2.36, 2.25, 2.06, 1.55, 1.48], "Si100–H239": [3.18, 3.13, 3.02, 2.88, 2.49, 1.91, 1.77], "H238–H239": [0.75, 0.75, 0.75, 0.75, 0.76, 1.17, 2.22]}}}, "hydrogen's_vibrations_in_r²SCAN": {"moving_atoms_with_all_others_held": ["H238", "H239"], "harmonic_modes_per_cm": {"start": [159, 223, 450, 593, 615, 4238], "top": ["1178i", 369, 382, 593, 640, 1928], "end": [468, 547, 728, 937, 1116, 2229], "H₂ in the gas": [4437]}, "zero_point_energy_to_add_eV": {"barrier": {"H": -0.147, "D": -0.104}, "top_over_H₂_in_the_gas": {"H": -0.03, "D": -0.02}, "reverse_barrier": {"H": -0.131, "D": -0.093}, "reaction_energy": {"H": -0.016, "D": -0.011}}}, "rates": {"about": "Estimates as (kT/h) exp(−barrier/kT), with any zero-point term above, and with no entropy or tunnelling. They are for atoms that already lie as at that end, so the supply of a reactant isn't in them. A barrier under 0.15 eV has none, nor has a path with no top between its ends, or an end that is held or that lies over a dip. The isotope ratio is from the harmonic partition functions of the modes above. An error of 0.1 eV is a factor of 18 at 125 °C, and of 6 at 400 °C.", "forward at 125 °C": {"log10_per_second": {"HSE06": 1.9, "HISS": 0.9, "LC-ωPBE": 1.1, "r²SCAN": 1.7, "r²SCAN+rVV10": 1.7, "RPBE": 1.9}, "spread_in_decades": 1.0, "rate_over_that_with_D_for_every_moving_H": 4.7}, "forward at 400 °C": {"log10_per_second": {"HSE06": 6.6, "HISS": 6.0, "LC-ωPBE": 6.2, "r²SCAN": 6.5, "r²SCAN+rVV10": 6.5, "RPBE": 6.6}, "spread_in_decades": 0.6, "rate_over_that_with_D_for_every_moving_H": 2.8}, "reverse at 125 °C": {"log10_per_second": {"HSE06": 5.1, "HISS": 5.0, "LC-ωPBE": 5.5, "r²SCAN": 5.2, "r²SCAN+rVV10": 5.6, "RPBE": 5.1}, "spread_in_decades": 0.6, "rate_over_that_with_D_for_every_moving_H": 2.7}, "reverse at 400 °C": {"log10_per_second": {"HSE06": 8.5, "HISS": 8.4, "LC-ωPBE": 8.7, "r²SCAN": 8.6, "r²SCAN+rVV10": 8.8, "RPBE": 8.5}, "spread_in_decades": 0.4, "rate_over_that_with_D_for_every_moving_H": 1.9}}, "electrons_in_HSE06": {"gap of Si, eV": 1.13, "start": {"iao_charges": {"H238": 0.0, "H239": 0.02, "Si100": -0.08}, "hirshfeld_spins": {"Si100": 0.52}, "localised orbitals over the valence edge of Si": [{"eV": -0.13, "spin": "up", "filling": 1.0, "largest_shares": {"Si100": 0.24, "Si84": 0.04, "Si74": 0.04}}, {"eV": 1.24, "spin": "down", "filling": 0.0, "largest_shares": {"Si100": 0.3, "Si99": 0.05}}]}, "top": {"iao_charges": {"H238": 0.01, "H239": -0.02, "Si100": 0.05}, "hirshfeld_spins": {"H239": 0.32, "Si100": 0.19, "Si92": 0.13, "H238": 0.08}, "localised orbitals over the valence edge of Si": [{"eV": 0.01, "spin": "up", "filling": 1.0, "largest_shares": {"H239": 0.18, "Si92": 0.12, "H238": 0.07, "Si100": 0.07}}]}, "end": {"iao_charges": {"H238": -0.08, "H239": -0.09, "Si100": 0.12}, "hirshfeld_spins": {"Si100": 0.15, "H239": 0.14, "Si99": 0.13, "Si92": 0.13}, "localised orbitals over the valence edge of Si": [{"eV": 0.26, "spin": "up", "filling": 1.0, "largest_shares": {"H239": 0.13, "Si92": 0.11, "Si100": 0.1, "Si89": 0.1}}, {"eV": 1.2, "spin": "down", "filling": 0.0, "largest_shares": {"H239": 0.13, "Si92": 0.1, "Si100": 0.1, "Si89": 0.08}}]}}, "ends_in_HSE06": {"start": [{"atom": "H238", "bonds_angstrom": {"H239": 0.75}}, {"atom": "H239", "bonds_angstrom": {"H238": 0.75}}, {"atom": "Si100", "bonds_angstrom": {"Si91": 2.331, "Si92": 2.341, "Si99": 2.415}, "bond_angles_degrees": [110.0, 110.1, 113.5]}], "end": [{"atom": "H238", "bonds_angstrom": {"Si100": 1.475}}, {"atom": "H239", "bonds_angstrom": {"Si99": 1.735, "Si100": 1.764}, "bond_angles_degrees": [89.2]}, {"atom": "Si100", "bonds_angstrom": {"H238": 1.475, "H239": 1.764, "Si91": 2.334, "Si92": 2.421}, "bond_angles_degrees": [80.6, 85.8, 108.9, 112.3, 113.2, 152.7]}]}, "near_atoms_in_HSE06_angstrom": {"start": {"H239": [0.54, -1.19, 1.67], "H238": [0.94, -1.34, 1.05], "Si100": [1.27, -0.69, -1.38], "Si99": [-0.41, -2.42, -1.26], "O164": [0.95, 2.05, 1.6], "Si91": [0.42, 1.17, -2.49], "O157": [-1.5, 0.51, 2.39], "O106": [-2.42, 1.24, -0.74], "O110": [-0.85, -2.93, 0.2], "Si97": [-1.28, 2.35, -1.37], "O192": [3.18, -0.33, 1.61], "Si96": [-2.14, -1.47, -2.55], "O210": [0.8, -0.56, 3.72], "Hf168": [0.13, 1.36, 3.56], "Si104": [-3.49, 0.1, -1.51], "Hf224": [2.95, 1.77, 1.77], "Si83": [-0.9, -0.09, -3.98], "O195": [-3.03, -2.09, 1.94], "Hf146": [-1.51, -3.39, 2.02], "Si92": [3.23, -1.54, -2.33], "Hf182": [2.6, -1.61, 3.19], "O112": [4.29, 1.67, 0.02], "O149": [-0.39, -2.94, 3.6], "O144": [1.75, -3.68, 2.56], "Si89": [0.61, -4.17, -2.45], "Si84": [1.94, -2.84, -3.86], "Hf130": [-0.58, -1.46, 5.08]}, "top, those over 0.1 Å from the start": {"H239": [0.0, 0.0, 0.0], "H238": [1.15, -0.13, 0.16], "Si100": [1.24, -0.64, -1.3], "O110": [-0.75, -2.84, 0.28]}, "end, those over 0.1 Å from the start": {"H239": [-0.44, -0.67, -0.77], "H238": [1.55, -0.25, 0.1], "Si100": [1.25, -0.59, -1.3], "Si99": [-0.47, -2.34, -1.22], "O110": [-0.76, -2.9, 0.26]}}, "other_routes_in_r²SCAN": ["Its top lies 0.06 eV under the given one's, and in it Si91–Si100 also breaks."], "run_times": ["r²SCAN relaxation in our DFT code (237 atoms): 120 s on 16 vCPUs (AMD EPYC).", "r²SCAN single point with a search for lower states in our DFT code, 5 runs (236 to 238 atoms): 216 to 344 s each on 16 vCPUs (AMD EPYC, Intel Xeon).", "sketches of the reaction's routes from a model of springs: 4 s on 2 vCPUs (Intel Xeon).", "searches for saddles and their ends with a learned potential, and not DFT (238 atoms): 26 s on one shared H100.", "r²SCAN single point in our DFT code, 2 runs (238 atoms): 105 to 108 s each on 16 vCPUs (AMD EPYC).", "r²SCAN relaxation of a reaction's end in our DFT code, 5 runs (236 to 238 atoms): 175 to 1,262 s each on 16 vCPUs (AMD EPYC, Intel Xeon).", "r²SCAN elastic band in our DFT code, 2 runs (238 atoms): 1,582 to 1,745 s each on 32 vCPUs (AMD EPYC).", "HSE06 relaxation in our DFT code (237 atoms): 712 s on 16 vCPUs (AMD EPYC).", "HSE06 single point with a search for lower states in our DFT code (237 atoms): 1,194 s on 32 vCPUs (AMD EPYC).", "HSE06 relaxation of a reaction's end in our DFT code, 3 runs (236 to 238 atoms): 25 to 35 s each on one H200.", "HSE06 elastic band in our DFT code (238 atoms): 316 s on one H200.", "HSE06 single point with a search for lower states in our DFT code, 4 runs (236 to 238 atoms): 48 to 54 s each on one H200.", "HISS single point with a search for lower states in our DFT code, 4 runs (236 to 238 atoms): 64 to 69 s each on one H200.", "HISS single point with a search for lower states in our DFT code (237 atoms): 1,365 s on 32 vCPUs (AMD EPYC).", "RPBE single point with a search for lower states in our DFT code, 5 runs (236 to 238 atoms): 186 to 315 s each on 16 vCPUs (AMD EPYC, Intel Xeon).", "r²SCAN+rVV10 single point with a search for lower states in our DFT code, 5 runs (236 to 238 atoms): 256 to 536 s each on 16 vCPUs (AMD EPYC, Intel Xeon).", "LC-ωPBE single point with a search for lower states in our DFT code, 5 runs (236 to 238 atoms): 123 to 148 s each on one H200.", "r²SCAN displacements of hydrogen in our DFT code, 3 runs (238 atoms): 934 to 1,057 s each on 16 vCPUs (AMD EPYC, Intel Xeon)."]}